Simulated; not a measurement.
{"formula": "Tl2GaTiCl6", "space_group": "P-1", "property": "Bader charges", "method": {"name": "r²SCAN+U+rVV10 (U = 1.4 eV on Ti), with Bader's analysis of the density", "program": "our DFT code", "known_error": "In our tests on over 100 crystals, our DFT code's and VASP's mean charges of an element differed by 0.01 e in the median, and by about 0.3 e at most, in perchlorates, where our DFT code's match a calculation with all the electrons."}, "notes": ["A Bader charge is not an oxidation state: in a salt it's usually smaller, and in an alloy it also counts how the atoms share the space.", "Our own script averages the atoms' charges, and gives any maximum of the density on a bond between two like atoms of a non-metal or metalloid to those atoms.", "The values leave out spin–orbit coupling.", "The remaining notes are on the crystal's structure and ground state.", "In our tests on five chlorides and bromides, the gap in r²SCAN with a U was up to 1.5 eV too narrow.", "r²SCAN+U+rVV10 can choose the wrong magnetic order, or give one to a crystal that really has none.", "A U can give moments to a compound with one d electron that really has none, as it does the metal SrVO₃, and VO₂, whose ions really pair.", "With a U, an order of the d orbitals can distort a crystal far more than it really does."], "caution": "The crystal's structure or ground state is in some doubt; see the notes after the results.", "structure": {"cell": {"a": 6.913, "b": 6.966, "c": 7.02, "alpha": 66.08, "beta": 66.27, "gamma": 66.27}, "sites": [["Tl", "2i", 0.2518, 0.2426, 0.2542], ["Ga", "1a", 0, 0, 0], ["Ti", "1h", 0.5, 0.5, 0.5], ["Cl", "2i", 0.1862, 0.3543, 0.6958], ["Cl", "2i", 0.2966, 0.8115, 0.6508], ["Cl", "2i", 0.3559, 0.708, 0.1883]], "relaxed_in": "r²SCAN+U+rVV10 (U = 1.4 eV on Ti)", "starting_structure": "a calculated one from the Alexandria database"}, "values": {"mean_charges_e": {"Tl": 0.78, "Ga": 0.78, "Ti": 1.91, "Cl": -0.71}, "mean_basin_volumes_Å3": {"Tl": 32.0, "Ga": 21.6, "Ti": 9.5, "Cl": 29.3}}, "ground_state": {"method": "r²SCAN+U+rVV10", "program": "our DFT code", "energy_above_hull_meV_per_atom": 62, "magnetic_order": "ferromagnetic", "kind_of_order_is_decided_in_this_method": false}, "notes_on_the_results": {"notes": ["The remaining notes are on the crystal's structure and ground state.", "The crystal's relaxation began in space group R-3 with 10 atoms in the primitive cell, and didn't keep that symmetry.", "The magnetic order is undecided, since the lowest states are too close to rank with confidence.", "The gap depends on the order: in r²SCAN+U+rVV10 and on the same k-points, another state, with opposed spins and no net moment, has a gap that is 0.11 eV wider."]}, "run_times": {"this_property": ["Our DFT code, r²SCAN+U+rVV10 single point with Bader charges (10 atoms, 144 k-points, spin-polarised): 53 s on 16 vCPUs (Intel Xeon)."]}}